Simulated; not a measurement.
{"formula": "CsHg2InI4", "space_group": "P1", "property": "orbital make-up of the electronic states", "method": {"name": "r²SCAN+rVV10, with Löwdin's projections of the states", "program": "our DFT code", "known_error": "In our tests on 61 crystals, our DFT code and VASP agreed within 0.05 eV on a centre and 1 point on a share nine times in ten, but another choice of orbitals often changes a share by 10 to 60% of itself, and typically moves a centre by 0.1 eV, or by 0.3 for an early metal's d and 0.7 for a metal's p."}, "notes": ["Our DFT code projects the states on free atoms' orbitals, made orthogonal by Löwdin's method, and our own script averages over energy, so counts and shares are approximate.", "A shell's centre is the mean energy of the middle 80% of its filled states, over all its element's atoms, and its marks are the means around their 10% and 90% points. Its count includes its share of the bonds, so a formally empty shell has one too.", "Energies are from the valence-band top, and states are counted down to −17 eV. A shell may have gaps between its marks, so its centre is a mean and needn't be a level. Weight in a distant band can pull a mark far out, and the centre too.", "The shares of the highest filled and the lowest empty state are means over any states that are degenerate with them. Those within 0.3 eV can differ, since a flatter band nearby can outweigh that state.", "The empty d shell of Cs isn't projected on, so the other atoms' shares take in part of that weight.", "These states are calculated without spin–orbit coupling, which would split Cs 5p, Hg 5d, I 5p and In 5p.", "The remaining notes are on the crystal's structure and ground state.", "The gap of a halide in r²SCAN+rVV10 is typically 25 to 35% too narrow, by our tests."], "caution": "Some of these results are doubtful; see the notes after them.", "values": {"filled_shells": {"Cs 5p": {"electrons_per_atom": 6.0, "centre_eV": -7.73, "lower_mark_eV": -7.8, "upper_mark_eV": -7.7}, "Hg 5d": {"electrons_per_atom": 10.0, "centre_eV": -4.41, "lower_mark_eV": -4.6, "upper_mark_eV": -4.2}, "In 5s": {"electrons_per_atom": 1.1, "centre_eV": -6.03, "lower_mark_eV": -12.3, "upper_mark_eV": -4.6}, "In 5p": {"electrons_per_atom": 1.7, "centre_eV": null, "lower_mark_eV": null, "upper_mark_eV": -1.7}, "I 5p": {"electrons_per_atom": 5.3, "centre_eV": -1.6, "lower_mark_eV": -3.4, "upper_mark_eV": -0.5}}, "shares_within_0.3_eV_of_the_valence_band_top_percent": {"I 5p": 35, "In 5p": 1, "the rest": 64}, "shares_within_0.3_eV_of_the_conduction_band_bottom_percent": {"I 5p": 45, "In 5s": 40, "In 5p": 1, "the rest": 14}, "shares_of_the_highest_filled_state_percent": {"I 5p": 25, "In 5p": 1, "the rest": 74}, "shares_of_the_lowest_empty_state_percent": {"I 5p": 46, "In 5s": 41, "the rest": 13}}, "structure": {"cell": {"a": 7.221, "b": 7.189, "c": 7.078, "alpha": 101.24, "beta": 103.11, "gamma": 99.25}, "sites": [["Cs", "1a", 0, 0, 0], ["Hg", "1a", 0.3156, 0.5846, 0.1856], ["Hg", "1a", 0.4324, 0.8277, 0.6609], ["In", "1a", 0.8308, 0.3832, 0.5233], ["I", "1a", 0.1827, 0.2773, 0.5782], ["I", "1a", 0.5591, 1.1032, 0.2274], ["I", "1a", 0.7419, 0.433, 0.881], ["I", "1a", 0.8754, 0.74, 0.4399]], "relaxed_in": "r²SCAN+rVV10", "starting_structure": "a calculated one from the Alexandria database"}, "ground_state": {"method": "r²SCAN+rVV10", "program": "our DFT code", "energy_above_hull_meV_per_atom": 89, "magnetic_order": "none"}, "notes_on_the_results": {"notes": ["Part of In 5p lies far down, among the s bands, which pull its lower mark down to −11.8 eV, and can pull its centre too, which comes out at −5.04 eV, so neither is given as a value.", "The highest energy at which Cs 5p holds most of the states is −7.68 eV, and the next band begins 2.45 eV above that.", "The rest of the states lies in shells that aren't named, such as most elements' outer s, or in no orbital, as between the atoms. At the valence-band top it is so large that the named shells are a poor description. Most metals' empty p shells aren't projected on, so their neighbours' counts and shares take in part of that weight.", "The remaining notes are on the crystal's structure and ground state.", "The crystal's relaxation moved far from the starting structure."]}, "run_times": {"this_property": ["Our DFT code, r²SCAN+rVV10 single point with density of states (8 atoms, 4×4×4 k-mesh, 576-point k-mesh for the density of states): 2.0 min on 16 vCPUs (Intel Xeon)."]}}